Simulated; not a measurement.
{"fragment": "NbF5", "formula": "NbF5", "covered_by": "I*, 8 in the cell, or 5.2 a nm²", "face": "NbSi₂(10-12)", "about": "Part of a network of reactions for the thermal atomic layer deposition of NbSi2 on itself. The slab was cut from the crystal at rev-vdW-DF2's lattice (a = 4.810, c = 6.607 Å), and is 7.6 Å thick, with its lowest 52% of atoms held and Si outermost. In rev-vdW-DF2 it had the lowest surface energy, by only 1 to 3%, of 24 endings of 6 low-index faces that aren't polar, each in its smallest cell, at chemical potentials midway between those of the film's equilibria with its two neighbouring solids. In rev-vdW-DF2's tests of this slab with Cl, CO and an adatom, a finer k-mesh than the energies' moved an energy of adsorption by up to 0.006 eV (0.5%), a wider cell (where the site was the same) by 0.01 eV (1.0%), and more held layers by 0.03 eV (2.5%), where the percentages are of those energies' mean size.", "method": "Plane-wave PAW DFT in our DFT code. rev-vdW-DF2 made the structures and vibrations, from starts that learned potentials proposed, and r²SCAN+rVV10, optB88-vdW and RPBE are single points on those structures. optB88-vdW is close kin to rev-vdW-DF2, so their agreement shows little. RPBE has no dispersion, so it binds large fragments too weakly, to the slab and to each other. A star marks what is adsorbed. Energies are electronic, with no zero-point energy unless they say so. PET-MAD ran with D3 dispersion. The slab is Nb27Si60, with its lowest 45 atoms held, in a cell of 1.53 nm² by 27.5 Å, with a dipole correction. Its k-mesh is 2×2 shifted for structures and 3×3 shifted for energies, which are extrapolated from a Gaussian smearing of 0.2 eV. Each energy had a search for lower electronic states. rev-vdW-DF2's also tested for a magnet, and the other methods have spin only where it found one. In a bond or a structure the slab's atoms are marked (s) and the layer's (l), and z is from the slab's highest atom under the layer alone. Atoms count as bonded within 1.22 times the sum of their covalent radii plus 0.1 Å, and hollows of different stacking aren't told apart. Wavenumbers are with the slab held still, so by the reduced mass the stretch of a bond to one of its atoms is too low, by up to about half where that atom is much the lighter. The layer is held still too, so the stretch of a heavy atom's bond to one of its light atoms can be several times too low. The layer's copies are spectators, and whatever the equation names is added to them. Every structure has that same count, which stay whole on the slab but are arranged anew, and its energy is taken against the layer alone, as its own search arranged it, which needn't be the lowest way. What is added can squeeze the spectators into the rest of a small cell, which can cost more than on a wide face at this coverage. Only a metal atom that is added, bare or in a complex, may bond to spectators, and not if one of its ligands is their like. Any other bond to one counts as another species, and so as another step. Whether such a layer would form, or last at a process's temperature, isn't tested here.", "the_layer_alone_in_rev-vdW-DF2": {"copies_by_their_bonds": {"I to 1 Nb and 1 Si": 6, "I to 1 Si": 2}}, "known_errors": ["Against 9 binding energies of H, O and small molecules on Ru, Rh and Ir, derived from measurements, the mean absolute error was 0.33 eV (29% of the mean size) in rev-vdW-DF2, 0.49 (43%) in r²SCAN+rVV10, 0.33 (29%) in optB88-vdW and 0.29 (25%) in RPBE. In rev-vdW-DF2, all of them were too strong. RPBE's error is mostly that of NH₃ and two alkanes, which it binds too weakly or not at all. In rev-vdW-DF2, 7 differences between them of over 0.2 eV (0.61 on average) were 25% off, and 100% had the right sign. So rev-vdW-DF2 missed our pass mark (0.2 eV and 25%, with differences under 50% off and 85% right in sign). Trends between faces are barely tested. No measured case had a halogen, a precursor or a large ligand, or was on Mo or a compound.", "In all 26 whole reactions that were checked against tabulated enthalpies (of metal halides, carbonyls and RuO₄), all four methods put the way from the gaseous precursor to the film too far uphill, by a mean 1.6 to 1.9 eV a molecule (47% to 57% of the mean size). Their spread doesn't show this error, and how it's shared among the steps is unknown.", "That check is of clean faces. Among spectators only two values were checked, water's binding among O on Ru and CO's barrier to burning among O on Rh (with 0.44 of a layer, against the measured 0.5), and the mean absolute error was 0.18 eV (20% of the mean size) in rev-vdW-DF2, 0.33 (37%) in r²SCAN+rVV10, 0.18 (21%) in optB88-vdW and 0.27 (30%) in RPBE. These are too few for a pass.", "A lower arrangement may exist. A fragment that is no step's reactant has seldom had such a start.", "Of 161 random states and tops on covered faces, a search twice as long from another seed found one lower by over 0.1 eV for 29 (18%), by 1.12 eV at most, and only a higher one for 25. It found one for 1 of the 2 that had none.", "In 14 random cases with no spin in the narrower cells, VASP's r²SCAN+rVV10 gave the saddles' heights over their two ends within 0.008 eV of this program's on average (1.0% of their mean size), and 0.04 eV at worst."], "search": "The learned potential PET-MAD relaxed 112 starts, and then 192 changes to the lowest. The starts brought the free molecule down onto the layer or into a hole in it, or took its poses from the clean face, so a lower form may lie behind a barrier. Some were set aside, as it broke up (3 starts). Another learned potential relaxed the lowest again. DFT relaxed 5 of the proposed structures.", "reaction": "NbF5(g) → NbF5*", "its_energy_eV": {"covered": {"rev-vdW-DF2": -0.58, "r²SCAN+rVV10": -0.69, "optB88-vdW": -0.72, "RPBE": 0.17, "range": "0.89 eV, 165% of their mean size (0.14 eV without RPBE)", "signs": "differ, but only by RPBE's"}, "clean": {"rev-vdW-DF2": -0.71, "r²SCAN+rVV10": -1.01, "optB88-vdW": -0.78, "RPBE": 0.67}}, "rise_from_the_clean_face_eV": {"rev-vdW-DF2": 0.13, "r²SCAN+rVV10": 0.33, "optB88-vdW": 0.06, "RPBE": -0.5, "range": "0.83 eV, 325% of their mean size (0.27 eV without RPBE)", "signs": "differ, but only by RPBE's"}, "in_rev-vdW-DF2": {"bonded": "it lies clear of the slab; Nb to a spectator's I", "bonded_on_the_clean_face": "Nb to 2 Nb and 3 Si; F to 1 Si (×3); F to 1 Nb", "bonds_to_the_slab_Å": "none, and the nearest contact is 3.20 Å", "own_bonds_Å": {"Nb1–F2": 1.86, "Nb1–F3": 1.9, "Nb1–F4": 1.89, "Nb1–F5": 1.88, "Nb1–F6": 1.89}, "bader_charge_e": -0.23, "bader_charges_e": {"Nb1": 2.92, "F2": -0.59, "F3": -0.67, "F4": -0.64, "F5": -0.61, "F6": -0.65}, "work_function_eV": {"the_layer_alone": 4.75, "with_it": 5.19}, "wavenumbers_cm-1": "22 26 38 66 79 90 95 175 190 195 216 219 276 568 632 641 664 673", "to_the_nearest_spectators_Å": ["Nb1–I(l) 3.07", "F4–I(l) 3.38", "F6–I(l) 3.54"], "structure_Å": "Nb1 0.00 0.00 4.04; F2 0.68 1.45 4.98; F3 0.50 0.55 2.28; F4 1.55 -1.08 4.07; F5 -0.70 -1.03 5.44; F6 -1.72 0.73 3.74; I(l) -1.18 -2.34 2.44; I(l) 2.80 -2.71 1.38; I(l) -4.56 -0.19 1.83"}, "notes": ["NbF5* is bound differently on the clean face (Nb to 2 Nb and 3 Si; F to 1 Si (×3); F to 1 Nb), so the two faces' values are of unlike states."], "doubts": ["Some of these results are doubtful; see the notes after them."], "notes_on_the_results": {"doubts": ["In NbF5* on the clean face one Nb–F bond is 2.40 Å, against another's 1.89, so that ligand has nearly left."]}, "run_times": ["a search for a fragment's layers with the learned potential PET-MAD (103 atoms): 1,825 s on 16 vCPUs (AMD EPYC).", "anneals by molecular dynamics, and relaxations with a learned potential, and not DFT (95 atoms): 102 s on one shared H100.", "relaxations with a learned potential, and not DFT, 2 runs (95 to 101 atoms): 1 to 3 s each on one shared H100.", "rev-vdW-DF2 relaxation of a slab in our DFT code, 9 runs (95 to 101 atoms): 98 to 386 s each on 16 vCPUs (AMD EPYC, Intel Xeon).", "rev-vdW-DF2 single point on a slab in our DFT code, with a search for lower electronic states, 6 runs (95 to 101 atoms): 25 to 868 s each on 16 vCPUs (AMD EPYC, Intel Xeon).", "a search for a fragment's poses with the learned potential PET-MAD (93 atoms): 901 s on 16 vCPUs (AMD EPYC).", "a search for a fragment's poses among spectators with the learned potential PET-MAD (101 atoms): 1,578 s on 16 vCPUs (Intel Xeon).", "r²SCAN+rVV10 single point on a slab in our DFT code, with a search for lower electronic states, 4 runs (95 to 101 atoms): 142 to 248 s each on 16 vCPUs (AMD EPYC, Intel Xeon).", "optB88-vdW single point on a slab in our DFT code, with a search for lower electronic states, 4 runs (95 to 101 atoms): 67 to 135 s each on 16 vCPUs (AMD EPYC, Intel Xeon).", "RPBE single point on a slab in our DFT code, with a search for lower electronic states, 4 runs (95 to 101 atoms): 43 to 129 s each on 16 vCPUs (AMD EPYC, Intel Xeon).", "rev-vdW-DF2 force constants of an adsorbate by finite differences in our DFT code (101 atoms): 525 s on 16 vCPUs (AMD EPYC).", "rev-vdW-DF2 relaxation with a molecule's height held in our DFT code, with the learned potential PET-MAD choosing the steps, 2 runs (101 atoms): 163 to 414 s each on 16 vCPUs (AMD EPYC, Intel Xeon)."]}